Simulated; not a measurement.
{"formula": "TlCuMnS3", "space_group": "P2_1/m", "property": "plasma frequency and Fermi velocity", "method": {"name": "r²SCAN", "program": "The DFT code and BoltzTraP2 26.3.1", "known_error": "In our tests on 28 metals, its plasma frequencies missed the measured ones by 13% in the median and were mostly too high, most of all in the magnets Fe and FeSn, at 1.7 and 2.6 times the measured."}, "notes": ["BoltzTraP2 interpolated the bands from 637 irreducible k-points. The sums over the Fermi surface are at 300 K, without spin–orbit coupling. The plasma frequency is Drude's, unscreened. All electrons are taken to have one mean free path λ, which isn't calculated. Correlations that make electrons heavier are left out.", "These are the figures of the magnetic order that is given, and can change much with that order.", "The remaining notes are on the crystal's structure and ground state.", "Without a U, r²SCAN can turn an insulating sulfide or selenide with moments into a metal, as r²SCAN did GaV₄S₈ in our tests, though most such metals had no gap in HSE06 either.", "r²SCAN can give a metal moments that are too large, or that the real one lacks, and can choose the wrong order."], "caution": "The crystal's structure or ground state is in some doubt; see the notes after the results.", "structure": {"cell": {"a": 8.103, "b": 3.605, "c": 9.042, "beta": 112.25}, "sites": [["Tl", "2e", 0.272, 0.25, 0.2412], ["Cu", "2e", 0.4226, 0.25, 0.9016], ["Mn", "2e", 0.822, 0.25, 0.3521], ["S", "2e", 0.3727, 0.25, 0.6356], ["S", "2e", 0.7334, 0.25, 0.0665], ["S", "2e", 0.9719, 0.25, 0.6336]], "relaxed_in": "r²SCAN", "starting_structure": "a calculated one from the Alexandria database"}, "values": {"plasma_frequency_eV": 1.91, "rms_fermi_velocity_1e5_m_per_s": 3.02, "resistivity_times_mean_free_path_1e-16_ohm_m2": 44.0, "lowest_plasma_frequency_eV": 0.97, "highest_plasma_frequency_eV": 2.64, "resistivity_times_mean_free_path_along_best_axis_1e-16_ohm_m2": 24.2, "resistivity_times_mean_free_path_along_worst_axis_1e-16_ohm_m2": 139, "spin_polarisation_of_current_percent": 70}, "ground_state": {"method": "r²SCAN", "program": "dft", "energy_above_hull_meV_per_atom": 38, "magnetic_order": "ferromagnetic", "kind_of_order_is_decided_in_this_method": false}, "notes_on_the_results": {"notes": ["The plasma frequency is 2.64 eV along b, 1.75 at 3° from a and 0.97 at 3° from the normal to the ab plane, with a root mean square of 1.91.", "The resistivity times λ is 24.2 × 10⁻¹⁶ Ω m² along b, 51.0 at 4° from a and 139 at 4° from the normal to the ab plane, with a harmonic mean of 44.0.", "The mean plasma frequency is 1.76 eV for the majority spin and 0.74 eV for the minority spin, which add in squares. In these sums the two spins have 0.25 and 0.06 states per eV and atom, with root-mean-square velocities of 3.11 and 2.63 × 10⁵ m/s. With one relaxation time, the current's spin polarisation is 70%, in favour of the majority spin.", "The remaining notes are on the crystal's structure and ground state.", "The magnetic order is undecided, since the lowest states are too close to rank with confidence."]}, "run_times": {"this_property": ["r²SCAN single point with band energies, 6 runs (12 atoms, 384 k-points, spin-polarised): from 18 s (bands at 237 k-points) to 58 s (bands at 320 k-points) on 16 vCPUs, summing to 4.1 min.", "BoltzTraP2, band interpolation and Boltzmann transport, 3 runs (12 atoms, 12 bands): from 3 s (237 irreducible k-points) to 4 s (637 irreducible k-points) on 4 vCPUs (AMD EPYC), summing to 11 s.", "Together these used 66 vCPU-minutes."]}}